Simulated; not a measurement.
{"formula": "Pd3PtSi4", "space_group": "Pm", "property": "optical response and colour of a metal", "method": {"name": "r²SCAN", "program": "dft", "known_error": "In our tests on 21 metals, its reflectance near 633 nm missed the measured one by 4 percentage points in the median, but by 19 to 28 in copper, TiN and AuAl₂, and in an earlier test by 38 in VN."}, "notes": ["The spectrum is that of independent particles, without local fields or spin–orbit coupling. The free electrons' damping isn't calculated, but taken as 0.1 eV. The transitions between bands are smeared by 0.1 eV, and their lifetimes, which would smooth peaks and dips, are left out.", "A reflectance is a flat surface's at normal incidence, and the colour is that of its mirror reflection in daylight. They and ε are means over polarisations. The film is free-standing and has that mean ε, and the sunlight is AM1.5G. The sphere is far smaller than the wavelength, and a value for a range is a mean over photon energy.", "The lowest plasmon is taken as the first energy at which ε₁ rises through zero with an ε₂ under 2, or under 5 if that zero is sharp. The strongest peak of energy loss can lie far higher. Over 8 eV ε₁ often grazes zero, so the plasmon can be many eV wide, and another zero could have counted. Its energy hasn't been tested against measurement."], "structure": {"cell": {"a": 5.577, "b": 3.506, "c": 6.076, "beta": 90.03}, "sites": [["Pd", "1a", 0, 0, 0], ["Pd", "1a", 0.4991, 0, 0.8883], ["Pd", "1b", 0.0018, 0.5, 0.3818], ["Pt", "1b", 0.5015, 0.5, 0.5015], ["Si", "1a", 0.3253, 0, 0.2703], ["Si", "1a", 0.8201, 0, 0.6168], ["Si", "1b", 0.1769, 0.5, 0.7669], ["Si", "1b", 0.6782, 0.5, 0.1178]], "relaxed_in": "r²SCAN", "starting_structure": "a guess, made by putting other elements into another crystal's structure, and relaxing or resizing it with learned potentials"}, "values": {"unscreened_plasma_energy_of_free_electrons_eV": 5.17, "least_unscreened_plasma_energy_over_polarisations_eV": 4.62, "polarisation_of_plasmon_and_onset": "in the direction in which the crystal conducts best", "lowest_plasmon_eV": 20.13, "interband_onset_eV": null, "reflectance_percent": {"450 nm": 49, "550 nm": 45, "633 nm": 45, "650 nm": 45}, "permittivity_at_633_nm": {"ε1": 5.9, "ε2": 16}, "interband_ε2": {"0.5 eV": 33, "0.75 eV": 19, "1 eV": 15, "1.25 eV": 13, "1.5 eV": 13, "2 eV": 15, "3 eV": 15, "5 eV": 9.7}, "colour_CIELAB": {"L*": 73, "a*": 0, "b*": -4, "C*": 4}, "sunlight_absorbed_by_an_opaque_piece_percent": 47, "daylight_through_a_10_nm_film_percent": 27, "width_of_hyperbolic_range_eV": 0.0, "absorption_of_a_small_sphere_in_water_um2_per_um3": {"400 to 700 nm": 13, "700 to 1350 nm": 8.3}, "mean_interband_ε2_from_800_to_2500_nm": 17}, "ground_state": {"method": "r²SCAN", "program": "dft", "energy_above_hull_meV_per_atom": 2, "magnetic_order": "none"}, "notes_on_the_results": {"notes": ["The free electrons' plasma energy is 5.17 eV (5.8 along a, 5.1 along b and 4.6 along c). The plasmon is given for light polarised in the direction in which the crystal conducts best. That polarisation's ε₁ first rises through zero at 1.44 eV, but with an ε₂ of 11 that is too damped to count as a plasmon. The lowest zero that is sharp, or has little loss, is the plasmon at 20.13 eV.", "Up to 8 eV, the mean ε₂ of the transitions between bands has a local peak of 18 at 2.6 eV. For light polarised in the direction in which the crystal conducts best, the ε₂ of the transitions between bands is already over 1 at 0.3 eV, the lowest energy that is looked at, so no onset is given. A clear window, in which it stays under 1 just above the plasmon, is looked for only where the plasmon lies under 5 eV.", "At 633 nm, depending on the polarisation, the reflectance runs from 43 to 47%, a contrast of 4 points.", "The absorption of a small sphere of it in water has no strong, clear peak between 0.5 and 5 eV, but rises to 51 μm² per μm³ by 5 eV. The sphere's plasmon needs ε₁ near −3.5 and a small ε₂.", "From 2.84 eV to 5.35 eV, ε₁ is negative for one polarisation and positive for another, and that is the widest of several such stretches. But to count as hyperbolic it has to be larger in size than ε₂ in both, and no such range is 0.05 eV wide. Within that stretch it comes nearest at 3.12 eV, where ε is −2.2 + 15i along b and 1.9 + 13i at 3° from c."]}, "run_times": {"this_property": ["r²SCAN single point with independent-particle optics (8 atoms, 480 k-points, 57 empty bands, k·p interpolation between the k-points): 19 min on 16 vCPUs (AMD EPYC)."]}}